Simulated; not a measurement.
{"formula": "GeSbP", "space_group": "Pm", "property": "phonon spectrum", "method": {"name": "harmonic phonons by finite displacements in r²SCAN+rVV10", "program": "The DFT code for the forces and phonopy 4.13 for the dynamical matrices, with our own scripts for the force constants, their interpolation and the sums", "known_error": "In our tests of r²SCAN on insulators without moments, the highest optical frequency at Γ, without any longitudinal shift, was typically 1.3% from the measured one (91 crystals) and the entropy at 298 K 1.2% (62), with nine in ten within about 6 and 4%, but one soft polar mode was 30% too low. Those tests had phonopy's usual interpolation, and not this one, which hasn't been tested against measurement. It's least sure for the softest sound waves, which it can make too stiff or too soft, and so for the displacements, above all in layers, chains or molecules."}, "notes": ["The force constants are from frozen waves at 8 distinct wavevectors, on a superlattice that is at least 7 Å across.", "The LO–TO splitting is from Born charges and ε∞ found by perturbation theory with r²SCAN.", "The optical frequencies at Γ are without the shift of the longitudinal modes.", "On a superlattice under 10 Å across the displacements may be off by 5% or more, since it has few of the long waves on which they rest.", "The sums over the modes are given whether or not the crystal survives to each temperature, and leave out anharmonicity and thermal expansion.", "An instability between the calculated wavevectors could be missed, as could a weak one to a uniform strain.", "The Debye temperature is that of a Debye spectrum with the same mean frequency, and can lie far from the usual one, which rests on the sound waves.", "Wavevectors q are in the reciprocal axes of the conventional cell.", "The values leave out spin–orbit coupling."], "caution": "The crystal's structure or ground state is in some doubt; see the notes after the results.", "structure": {"cell": {"a": 5.907, "b": 3.759, "c": 7.012, "beta": 101.31}, "sites": [["Ge", "1a", 0, 0, 0], ["Ge", "1b", 0.4553, 0.5, 0.8095], ["Sb", "1a", 0.1297, 0, 0.3887], ["Sb", "1b", 0.4925, 0.5, 0.4339], ["P", "1a", 0.5991, 0, 0.0004], ["P", "1b", 0.0549, 0.5, 0.8091]], "relaxed_in": "r²SCAN+rVV10", "starting_structure": "a calculated one from the Alexandria database"}, "values": {"has_imaginary_modes": false, "highest_frequency_cm-1": 376, "optical_frequencies_at_gamma_cm-1": [55, 58, 92, 101, 157, 162, 172, 184, 200, 281, 315, 328, 348, 357, 368], "highest_longitudinal_frequency_at_gamma_cm-1": 376, "frequencies_at_zone_boundary_cm-1": {"q = (1/2, 0, 0)": [31, 32, 54, 78, 87, 91, 124, 132, 162, 176, 185, 196, 300, 312, 335, 338, 367, 369], "q = (0, 0, 1/2)": [34, 41, 43, 54, 71, 82, 98, 150, 162, 174, 185, 202, 281, 320, 329, 349, 361, 368], "q = (1/2, 0, 1/2)": [39, 40, 62, 67, 87, 92, 120, 139, 162, 175, 180, 201, 300, 304, 335, 338, 368, 370], "q = (1/2, 1/2, 1/2)": [46, 51, 65, 68, 109, 111, 154, 155, 180, 182, 196, 197, 278, 284, 338, 340, 348, 349], "q = (1/2, 1/2, 0)": [48, 52, 69, 72, 106, 109, 154, 169, 173, 178, 188, 204, 280, 283, 339, 340, 349, 350], "q = (0, 1/2, 1/2)": [49, 50, 61, 67, 134, 134, 145, 152, 174, 177, 185, 191, 274, 277, 326, 328, 359, 360], "q = (0, 1/2, 0)": [56, 57, 69, 75, 132, 132, 139, 143, 170, 176, 192, 200, 274, 276, 327, 330, 359, 361]}, "dispersion_cm-1": {"(ζ, 0, 0)": {"ζ = 0": [0, 0, 0, 55, 58, 92, 101, 157, 162, 173, 184, 201, 285, 316, 328, 348, 357, 376], "ζ = 1/8*": [14, 16, 28, 58, 63, 91, 100, 154, 162, 174, 184, 201, 287, 316, 328, 347, 358, 375], "ζ = 1/4*": [25, 26, 43, 67, 79, 92, 99, 147, 162, 175, 185, 199, 293, 314, 330, 345, 361, 374], "ζ = 3/8*": [30, 31, 51, 79, 80, 95, 110, 140, 162, 176, 185, 197, 298, 312, 333, 341, 364, 371], "ζ = 1/2": [31, 32, 54, 78, 87, 91, 124, 132, 162, 176, 185, 196, 300, 312, 335, 338, 367, 369]}, "(0, ζ, 0)": {"ζ = 0": [0, 0, 0, 55, 58, 92, 101, 157, 162, 172, 183, 200, 281, 315, 328, 356, 357, 368], "ζ = 1/8*": [22, 23, 39, 64, 77, 90, 114, 155, 164, 171, 183, 199, 279, 310, 330, 354, 356, 366], "ζ = 1/4*": [32, 42, 59, 79, 91, 117, 132, 155, 168, 172, 182, 196, 274, 299, 329, 346, 355, 363], "ζ = 3/8*": [43, 58, 65, 78, 110, 135, 141, 151, 169, 176, 187, 197, 270, 286, 326, 337, 357, 361], "ζ = 1/2": [56, 57, 69, 75, 132, 132, 139, 143, 170, 176, 192, 200, 274, 276, 327, 330, 359, 361]}, "(0, 0, ζ)": {"ζ = 0": [0, 0, 0, 55, 58, 93, 101, 158, 162, 175, 184, 201, 281, 321, 328, 348, 360, 368], "ζ = 1/8*": [12, 13, 22, 55, 58, 92, 100, 157, 162, 175, 184, 201, 281, 321, 328, 348, 360, 368], "ζ = 1/4*": [24, 24, 40, 55, 58, 89, 99, 155, 162, 176, 183, 202, 281, 321, 328, 348, 361, 368], "ζ = 3/8*": [31, 34, 46, 55, 64, 85, 98, 151, 162, 175, 184, 202, 281, 320, 329, 349, 361, 368], "ζ = 1/2": [34, 41, 43, 54, 71, 82, 98, 150, 162, 174, 185, 202, 281, 320, 329, 349, 361, 368]}}, "density_of_states": {"bin_width_cm-1": 20, "percent_of_modes": [0, 5, 9, 9, 4, 5, 4, 7, 12, 10, 1, 0, 0, 3, 6, 3, 7, 10, 5]}, "mean_frequency_cm-1": 189, "mean_frequency_by_element_cm-1": {"Ge": 181, "Sb": 111, "P": 276}, "debye_temperature_of_the_mean_frequency_K": 363, "widest_gap_cm-1": 66, "branch_groups": [{"branches": 12, "range_cm-1": [0, 204], "kinetic_energy_percent": {"Sb": 50, "Ge": 36, "P": 14}}, {"branches": 6, "range_cm-1": [270, 376], "kinetic_energy_percent": {"P": 72, "Ge": 28}}], "zero_point_energy_meV_per_atom": 35.1, "vibrational_free_energy_meV_per_atom": {"50 K": 34, "100 K": 30, "200 K": 10, "298 K": -20, "600 K": -155, "1000 K": -392}, "vibrational_entropy_J_per_K_mol_atoms": {"50 K": 5.1, "100 K": 12.7, "200 K": 25.1, "298 K": 33.8, "600 K": 50.4, "1000 K": 63.0}, "isochoric_heat_capacity_J_per_K_mol_atoms": {"50 K": 7.7, "100 K": 14.5, "200 K": 20.8, "298 K": 22.9, "600 K": 24.4, "1000 K": 24.7}, "isochoric_specific_heat_at_298_K_J_per_g_K": 0.304, "mean_on_site_force_constant_N_per_m": {"Ge": 180, "Sb": 117, "P": 155}, "rms_displacement_along_one_axis_at_298_K_Å": {"Ge": 0.097, "Sb": 0.125, "P": 0.098}, "rms_displacement_along_one_axis_at_0_K_Å": {"Ge": 0.043, "Sb": 0.044, "P": 0.051}, "rms_displacement_by_axis_at_298_K_Å": {"Ge": {"a": 0.091, "b": 0.089, "c": 0.109}, "Sb": {"a": 0.136, "b": 0.125, "c": 0.114}, "P": {"a": 0.089, "b": 0.093, "c": 0.11}}}, "ground_state": {"method": "r²SCAN+rVV10", "program": "dft", "energy_above_hull_meV_per_atom": 82, "magnetic_order": "none"}, "notes_on_the_results": {"notes": ["For the interpolation, each force constant, apart from the dipoles' part, which is summed by Ewald's method, is shared among its pair's periodic images, with weights that fall as the seventh power of their distance, and the shares are then adjusted to meet Born and Huang's conditions of rotational invariance and zero stress. That leaves the modes at the superlattice's own wavevectors as they were calculated.", "The zone's boundary is listed only where a wave doubles the cell. The softest mode there has 69% of its kinetic energy on Sb and 22% on Ge. Sb moves furthest.", "The dispersion's lines are in the reciprocal axes of the conventional cell, and run from Γ up to the wave that doubles the primitive cell. A point with * is interpolated, which is least sure for the lowest branches, and can make a real mode imaginary, or an imaginary one real. At ζ = 0 the longitudinal modes have their shift for that direction. On a superlattice under 10 Å across, a low mode with * can be off by half or more, as one was in our test of HfVGe.", "The remaining notes are on the crystal's structure and ground state.", "In r²SCAN+rVV10, a gap as narrow as this crystal's is often half the real one, or less."]}, "run_times": {"this_property": ["r²SCAN+rVV10 single point (6 atoms, 384 k-points): 47 s on 4 vCPUs (Intel Xeon).", "r²SCAN+rVV10 single point, 96 runs: from 6 s (6 atoms, 384 k-points) to 46 s (12 atoms, 192 k-points) on 16 vCPUs, summing to 29 min.", "r²SCAN DFPT permittivity and Born charges with their ground state (6 atoms, 252 k-points, further k-points of its own for the field's response): 90 s on 16 vCPUs (Intel Xeon).", "phonopy, phonon spectrum and thermal properties from given force constants (6 atoms): 1 s on 4 vCPUs (AMD EPYC).", "phonopy, phonon spectrum and thermal properties from given force constants (6 atoms): 7 s on 1 vCPU (Intel Xeon).", "phonopy, phonon density of states from given force constants (6 atoms): 2 s on 1 vCPU (Intel Xeon).", "phonopy, phonon dispersion from given force constants (6 atoms): 1 s on 1 vCPU (Intel Xeon).", "Together these used 8.1 vCPU-hours."]}}